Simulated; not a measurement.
{"formula": "LiGd2MoO6", "space_group": "C2/m", "property": "Mössbauer parameters", "of": {"nucleus": "155Gd"}, "method": {"name": "r²SCAN", "program": "dft", "known_error": "In our tests its isomer shifts missed 17 measured ones by 0.02 mm/s on average, of a range of 0.7."}, "notes": ["The parameters are for atoms at rest. Velocities are for the γ ray of 86.5 keV. They are calculated without the U, on the structure and in the magnetic order that r²SCAN+U gave. The coupling is eQVzz, for the ground level's tabulated quadrupole moment Q of +1270 mb (Stone, IAEA, INDC(NDS)-0833, 2021).", "The isomer shift is against a source in SmPd₃, from the density at the nucleus by a straight line that is fitted to the measured shifts of 17 sites. Thirteen of those sites are in closely related silicides, and none is in an oxide. In our tests on three metals, Vzz was 0.4 to 1.6 times the measured one.", "Spin–orbit coupling is left out, which can move the gradients at and beside Gd. In our tests it moved some heavy elements' by next to nothing, and Bi's in Bi₂Se₃ by over half.", "The gradients are those of the magnetic state, whose order, uneven filling of the orbitals or slight distortion can give a site a gradient or an asymmetry that the structure's symmetry forbids.", "The remaining notes are on the crystal's structure and ground state.", "The gap in r²SCAN+U may be too narrow, but a U on Mo or W can also open a gap in a crystal that is really a metal.", "r²SCAN+U can choose the wrong magnetic order, or give one to a crystal that really has none."], "caution": "The crystal's structure or ground state is in some doubt; see the notes after the results.", "values": {"sites": {"Gd": {"isomer_shift_mm_per_s": 0.55, "quadrupole_coupling_mm_per_s": -6.2, "Vzz_1e21_V_per_m2": -14.1, "asymmetry": 0.44, "Vzz_axis": "towards a neighbouring O"}}}, "structure": {"cell": {"a": 9.506, "b": 5.465, "c": 5.533, "beta": 123.99}, "sites": [["Li", "2a", 0, 0, 0], ["Gd", "4i", 0.2531, 0, 0.7867], ["Mo", "2d", 0, 0.5, 0.5], ["O", "4i", 0.2717, 0, 0.3916], ["O", "8j", 0.0687, 0.2539, 0.8153]], "relaxed_in": "r²SCAN+U (U = 2.7 eV on Mo)", "starting_structure": "a calculated one from the Alexandria database"}, "ground_state": {"method": "r²SCAN+U", "program": "dft", "energy_above_hull_meV_per_atom": 70, "magnetic_order": "antiferromagnetic"}, "notes_on_the_results": {"notes": ["No hyperfine field is given, since in our tests at Eu and Gd its contact part was 3 to 8 times the whole measured field.", "The remaining notes are on the crystal's structure and ground state.", "Another structure of this formula, one built by analogy with a form of LiLa₂MoO₆, in space group P2_1/c, lies 48 meV per atom below the crystal.", "The electrons with a U may settle in several states, and this is the lowest that a search found in this cell."]}, "run_times": {"this_property": ["r²SCAN single point (20 atoms, 50 k-points, spin-polarised): 2.2 min on 4 vCPUs (Intel Xeon).", "r²SCAN single point (20 atoms, 192 k-points, spin-polarised): 41 s on 16 vCPUs (Intel Xeon).", "r²SCAN single point with electric field gradients (20 atoms, 192 k-points, spin-polarised): 63 s on 16 vCPUs (Intel Xeon).", "Together these used 36 vCPU-minutes."]}}